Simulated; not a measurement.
{"formula": "C22H22CoN4O6", "space_group": "P-1", "property": "electric field gradients and quadrupole couplings", "method": {"name": "r²SCAN+rVV10", "program": "dft", "known_error": "In our tests on 74 crystals, none a known magnet or with a U, 83 quadrupole couplings lay typically 10% from the measured ones, but small ones can be far off, and in four salts with nearly degenerate d orbitals Fe's Mössbauer splittings were mostly 1.6 to 3 times too large."}, "notes": ["The gradients are for atoms at rest. Vzz is the tensor's principal value of largest size. A coupling is the size of eQVzz/h, for the isotope's tabulated quadrupole moment Q (Stone, IAEA, INDC(NDS)-0833, 2021). A site's number counts its element's sites in the structure's order.", "The gradients are those of the magnetic state, whose order, uneven filling of the orbitals or slight distortion can give a site a gradient or an asymmetry that the structure's symmetry forbids. Where it makes a site's atoms differ, the largest is given. An NQR line leaves out the hyperfine field of that order, which would split it.", "Our tests had no ²H, and no ¹⁴N in a molecule. Where water or a CH₃, NH₃ or NH₄ group turns, a measured coupling is an average, and can be far smaller.", "The remaining notes are on the crystal's structure and ground state.", "Without a U, the gap in r²SCAN+rVV10 of a compound with moments on an open d shell can be several times too narrow.", "r²SCAN+rVV10 can choose the wrong magnetic order, or give one to a crystal that really has none."], "caution": "Some of these results are doubtful; see the notes after them.", "values": {"sites": {"N1": {"Vzz_1e21_V_per_m2": -10.1, "asymmetry": 0.15, "isotope": "14N", "quadrupole_coupling_size_MHz": 5.01, "highest_NQR_line_MHz": 3.94}, "N2": {"Vzz_1e21_V_per_m2": -7.28, "asymmetry": 0.22, "isotope": "14N", "quadrupole_coupling_size_MHz": 3.6, "highest_NQR_line_MHz": 2.9}, "H1": {"Vzz_1e21_V_per_m2": 2.78, "asymmetry": 0.03, "isotope": "2H", "quadrupole_coupling_size_MHz": 0.192, "highest_NQR_line_MHz": 0.146}, "H2": {"Vzz_1e21_V_per_m2": 2.89, "asymmetry": 0.04, "isotope": "2H", "quadrupole_coupling_size_MHz": 0.199, "highest_NQR_line_MHz": 0.151}, "H3": {"Vzz_1e21_V_per_m2": 2.81, "asymmetry": 0.06, "isotope": "2H", "quadrupole_coupling_size_MHz": 0.194, "highest_NQR_line_MHz": 0.148}, "H4": {"Vzz_1e21_V_per_m2": 2.85, "asymmetry": 0.01, "isotope": "2H", "quadrupole_coupling_size_MHz": 0.197, "highest_NQR_line_MHz": 0.148}, "H5": {"Vzz_1e21_V_per_m2": 2.71, "asymmetry": 0.02, "isotope": "2H", "quadrupole_coupling_size_MHz": 0.187, "highest_NQR_line_MHz": 0.142}, "H6": {"Vzz_1e21_V_per_m2": 2.75, "asymmetry": 0.06, "isotope": "2H", "quadrupole_coupling_size_MHz": 0.19, "highest_NQR_line_MHz": 0.145}, "H7": {"Vzz_1e21_V_per_m2": 2.88, "asymmetry": 0.04, "isotope": "2H", "quadrupole_coupling_size_MHz": 0.199, "highest_NQR_line_MHz": 0.151}, "H8": {"Vzz_1e21_V_per_m2": 3.54, "asymmetry": 0.08, "isotope": "2H", "quadrupole_coupling_size_MHz": 0.245, "highest_NQR_line_MHz": 0.189}, "H9": {"Vzz_1e21_V_per_m2": 2.86, "asymmetry": 0.05, "isotope": "2H", "quadrupole_coupling_size_MHz": 0.198, "highest_NQR_line_MHz": 0.151}, "H10": {"Vzz_1e21_V_per_m2": 2.62, "asymmetry": 0.13, "isotope": "2H", "quadrupole_coupling_size_MHz": 0.181, "highest_NQR_line_MHz": 0.141}, "H11": {"Vzz_1e21_V_per_m2": 2.79, "asymmetry": 0.02, "isotope": "2H", "quadrupole_coupling_size_MHz": 0.193, "highest_NQR_line_MHz": 0.146}, "Co": {"Vzz_1e21_V_per_m2": -12.4, "asymmetry": 0.93, "Vzz_axis": "at 71° to its shortest bond (to O)", "isotope": "59Co", "quadrupole_coupling_size_MHz": 126, "highest_NQR_line_MHz": 24.6}, "C1": {"Vzz_1e21_V_per_m2": 3.35, "asymmetry": 0.76}, "C2": {"Vzz_1e21_V_per_m2": 3.42, "asymmetry": 0.06}, "C3": {"Vzz_1e21_V_per_m2": 2.58, "asymmetry": 0.33}, "C4": {"Vzz_1e21_V_per_m2": 3.01, "asymmetry": 0.82}, "C5": {"Vzz_1e21_V_per_m2": 3.95, "asymmetry": 0.08}, "C6": {"Vzz_1e21_V_per_m2": 2.95, "asymmetry": 0.1}, "C7": {"Vzz_1e21_V_per_m2": -1.03, "asymmetry": 0.78}, "C8": {"Vzz_1e21_V_per_m2": 3.28, "asymmetry": 0.09}, "C9": {"Vzz_1e21_V_per_m2": 3.62, "asymmetry": 0.38}, "C10": {"Vzz_1e21_V_per_m2": 3.33, "asymmetry": 0.07}, "C11": {"Vzz_1e21_V_per_m2": 2.72, "asymmetry": 0.4}, "O1": {"Vzz_1e21_V_per_m2": -11.8, "asymmetry": 0.76, "isotope": "17O", "quadrupole_coupling_size_MHz": 7.31, "highest_NQR_line_MHz": 2.01}, "O2": {"Vzz_1e21_V_per_m2": -10.9, "asymmetry": 0.93, "isotope": "17O", "quadrupole_coupling_size_MHz": 6.74, "highest_NQR_line_MHz": 1.8}, "O3": {"Vzz_1e21_V_per_m2": -12.3, "asymmetry": 0.57, "isotope": "17O", "quadrupole_coupling_size_MHz": 7.62, "highest_NQR_line_MHz": 2.17}}}, "structure": {"cell": {"a": 6.606, "b": 8.459, "c": 9.787, "alpha": 96.05, "beta": 94.95, "gamma": 93.97}, "sites": [["N", "2i", 0.0124, 0.5373, 0.5663], ["N", "2i", 0.1, 0.7668, 0.9591], ["H", "2i", 0.0121, 0.7574, 0.7517], ["H", "2i", 0.1536, 0.8927, 0.4026], ["H", "2i", 0.195, 0.7547, 0.1638], ["H", "2i", 0.1835, 0.2682, 0.5124], ["H", "2i", 0.1781, 0.2259, 0.6868], ["H", "2i", 0.2995, 0.3514, 0.8828], ["H", "2i", 0.2922, 0.8276, 0.6327], ["H", "2i", 0.3347, -0.0042, 0.8716], ["H", "2i", 0.3305, 0.4873, 0.1213], ["H", "2i", 0.3516, 0.1202, 1.0015], ["H", "2i", 0.3889, 0.336, 0.6385], ["Co", "1a", 0, 0, 0], ["C", "2i", 0.0843, 0.6941, 0.8306], ["C", "2i", 0.1245, 0.4666, 0.6529], ["C", "2i", 0.1535, 0.5439, 0.796], ["C", "2i", 0.188, 0.6923, 0.0608], ["C", "2i", 0.2463, 0.4691, 0.9026], ["C", "2i", 0.263, 0.5445, 0.0364], ["C", "2i", 0.2229, 0.3152, 0.6196], ["C", "2i", 0.3055, 0.9385, 0.4457], ["C", "2i", 0.3418, 0.0708, 0.2305], ["C", "2i", 0.382, 0.9036, 0.5744], ["C", "2i", 0.4231, 0.0349, 0.3704], ["O", "2i", 0.1565, 0.0272, 0.1928], ["O", "2i", 0.2645, 0.0844, 0.9133], ["O", "2i", 0.4625, 0.1396, 0.1581]], "relaxed_in": "r²SCAN+rVV10", "starting_structure": "a measured one from the Crystallography Open Database"}, "ground_state": {"method": "r²SCAN+rVV10", "program": "dft", "energy_above_hull_meV_per_atom": 194, "magnetic_order": "ferromagnetic", "kind_of_order_is_decided_in_this_method": false}, "notes_on_the_results": {"notes": ["By Löwdin's projections, Co's d orbitals hold 7.25 electrons, and dxy + dx²−y² − (dxz + dyz)/2 − dz² is −0.40, with z along the axis of Vzz. These counts move charge from anions to cations, so they compare only between sites with like neighbours, and to about 0.03 electron. A positive imbalance makes Vzz more positive, but uneven p orbitals, which aren't counted, often outweigh it.", "Where the asymmetry is near 1, Vzz's sign and axis say little.", "The remaining notes are on the crystal's structure and ground state.", "Its volume ends 6% smaller than in the measured structure from which it began. The calculation leaves out thermal and zero-point expansion.", "The magnetic order is undecided, since the lowest states are too close to rank with confidence.", "The gap depends on the order: in r²SCAN+rVV10 and on the same k-points, another state, with opposed spins and no net moment, has a gap that is 0.06 eV wider."]}, "run_times": {"this_property": ["r²SCAN+rVV10 single point with electric field gradients (55 atoms, 96 k-points, spin-polarised): 2.5 min on 16 vCPUs (AMD EPYC).", "r²SCAN+rVV10 single point (55 atoms, 96 k-points, spin-polarised): 3.0 min on 16 vCPUs (AMD EPYC).", "Together these used 88 vCPU-minutes."]}}